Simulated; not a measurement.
{"formula": "V2O2F3", "space_group": "P-1", "property": "Bader charges", "method": {"name": "r²SCAN+U (U = 1 eV on V), with Bader's analysis of the density", "program": "our DFT code", "known_error": "In our tests on over 100 crystals, our DFT code's and VASP's mean charges of an element differed by 0.01 e in the median, and by about 0.3 e at most, in perchlorates, where our DFT code's match a calculation with all the electrons."}, "notes": ["Sites are numbered by element in the order of the structure's list, and are given only where an element's atoms differ by 0.05 e or more.", "A Bader charge is not an oxidation state: in a salt it's usually smaller, and in an alloy it also counts how the atoms share the space.", "Our own script averages the atoms' charges, and gives any maximum of the density on a bond between two like atoms of a non-metal or metalloid to those atoms.", "The remaining notes are on the crystal's structure and ground state.", "In our tests on five chlorides and bromides, the gap in r²SCAN with a U was up to 1.5 eV too narrow. We have tested no fluoride, whose gap may be several eV too narrow.", "r²SCAN+U can choose the wrong magnetic order, or give one to a crystal that really has none.", "With a U, an order of the d orbitals can distort a crystal far more than it really does."], "structure": {"cell": {"a": 4.674, "b": 5.355, "c": 6.579, "alpha": 102.29, "beta": 109.56, "gamma": 90.17}, "sites": [["V", "2i", 0.0643, 0.2159, 0.1902], ["V", "2i", 0.3929, 0.2809, 0.7957], ["O", "2i", 0.1298, 0.1216, 0.9091], ["O", "2i", 0.2635, 0.6239, 0.9031], ["F", "2i", 0.0907, 0.241, 0.4927], ["F", "2i", 0.3359, 0.5304, 0.2997], ["F", "2i", 0.4531, 0.0405, 0.2932]], "relaxed_in": "r²SCAN+U (U = 1 eV on V)", "starting_structure": "a guess, made by putting other elements into another crystal's structure, and relaxing or resizing it with learned potentials"}, "values": {"mean_charges_e": {"V": 2.19, "O": -1.12, "F": -0.72}, "charges_of_unlike_sites_e": {"V1": 2.27, "V2": 2.11}, "mean_basin_volumes_Å3": {"V": 7.3, "O": 11.9, "F": 12.4}}, "ground_state": {"method": "r²SCAN+U", "program": "our DFT code", "energy_above_hull_meV_per_atom": 8, "magnetic_order": "ferromagnetic"}, "notes_on_the_results": {"notes": ["The remaining notes are on the crystal's structure and ground state.", "The crystal's relaxation began in space group C2/c with 14 atoms in the primitive cell, and didn't keep that symmetry."]}, "run_times": {"this_property": ["Our DFT code, r²SCAN+U single point with Bader charges (14 atoms, 288 k-points, spin-polarised): 1.9 min on 16 vCPUs (AMD EPYC)."]}}